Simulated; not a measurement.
{"formula": "Mo3S4", "space_group": "P-1", "property": "electric field gradients and quadrupole couplings", "method": {"name": "r²SCAN", "program": "dft", "known_error": "In our tests on 74 crystals, none a known magnet or with a U, 83 quadrupole couplings lay typically 10% from the measured ones, but small ones can be far off, and in four salts with nearly degenerate d orbitals Fe's Mössbauer splittings were mostly 1.6 to 3 times too large."}, "notes": ["The gradients are for atoms at rest. Vzz is the tensor's principal value of largest size. A coupling is the size of eQVzz/h, for the isotope's tabulated quadrupole moment Q (Stone, IAEA, INDC(NDS)-0833, 2021). A site's number counts its element's sites in the structure's order.", "The gradients are those of the magnetic state, whose order, uneven filling of the orbitals or slight distortion can give a site a gradient or an asymmetry that the structure's symmetry forbids. Where it makes a site's atoms differ, the largest is given. An NQR line leaves out the hyperfine field of that order, which would split it.", "The remaining notes are on the crystal's structure and ground state.", "The measured crystal that matches it was made under high pressure, and may be only metastable at normal pressure.", "A real form can lie above another if it is made at high pressure or temperature. DFT can also misrank two forms, as r²SCAN puts rutile above anatase, and hcp Co above bcc."], "caution": "Some of these results are doubtful; see the notes after them.", "structure": {"cell": {"a": 6.394, "b": 6.652, "c": 6.832, "alpha": 104.17, "beta": 117.54, "gamma": 103.95}, "sites": [["Mo", "2i", 0.0156, 0.0137, 0.3075], ["Mo", "2i", 0.2875, 0.5017, 0.0057], ["Mo", "2i", 0.4429, 0.9815, 0.6766], ["S", "2i", 0.0115, 0.7051, 0.4301], ["S", "2i", 0.0579, 0.7689, 0.9769], ["S", "2i", 0.4475, 0.2143, 0.0324], ["S", "2i", 0.4623, 0.2789, 0.5465]], "relaxed_in": "r²SCAN", "starting_structure": "a measured one from the Crystallography Open Database"}, "values": {"sites": {"Mo1": {"Vzz_1e21_V_per_m2": -5.4, "asymmetry": 0.28, "isotope": "95Mo", "quadrupole_coupling_size_MHz": 2.87, "highest_NQR_line_MHz": 0.848}, "Mo2": {"Vzz_1e21_V_per_m2": -0.99, "asymmetry": 0.14, "isotope": "95Mo", "quadrupole_coupling_size_MHz": 0.527, "highest_NQR_line_MHz": 0.158}, "Mo3": {"Vzz_1e21_V_per_m2": 4.7, "asymmetry": 0.85, "isotope": "95Mo", "quadrupole_coupling_size_MHz": 2.5, "highest_NQR_line_MHz": 0.677}, "S1": {"Vzz_1e21_V_per_m2": 1.85, "asymmetry": 0.12, "Vzz_axis": "at 77° to its shortest bond (to Mo)", "isotope": "33S", "quadrupole_coupling_size_MHz": 3.1, "highest_NQR_line_MHz": 1.55}, "S2": {"Vzz_1e21_V_per_m2": 1.49, "asymmetry": 0.57, "Vzz_axis": "at 81° to its shortest bond (to Mo)", "isotope": "33S", "quadrupole_coupling_size_MHz": 2.51, "highest_NQR_line_MHz": 1.32}, "S3": {"Vzz_1e21_V_per_m2": -1.61, "asymmetry": 0.62, "Vzz_axis": "at 40° to its shortest bond (to Mo)", "isotope": "33S", "quadrupole_coupling_size_MHz": 2.7, "highest_NQR_line_MHz": 1.43}, "S4": {"Vzz_1e21_V_per_m2": 2.15, "asymmetry": 0.73, "Vzz_axis": "at 56° to its shortest bond (to Mo)", "isotope": "33S", "quadrupole_coupling_size_MHz": 3.61, "highest_NQR_line_MHz": 1.96}}}, "ground_state": {"method": "r²SCAN", "program": "dft", "energy_above_hull_meV_per_atom": 74, "magnetic_order": "antiferromagnetic"}, "notes_on_the_results": {"notes": ["By Löwdin's projections, S1's p orbital along the axis of Vzz holds 1.42 electrons, and the two across it 1.44 each on average; S3's p orbital along the axis of Vzz holds 1.49 electrons, and the two across it 1.45 each on average; S4's p orbital along the axis of Vzz holds 1.43 electrons, and the two across it 1.46 each on average. These counts move charge from anions to cations, so they compare only between sites with like neighbours, and to about 0.03 electron. So small an imbalance says little about the gradient.", "At Mo1, Mo2 and Mo3, a coarser mesh of k-points may change the gradient by up to a quarter, or by 0.04 × 10²¹ V/m² where it is small.", "Where the asymmetry is near 1, Vzz's sign and axis say little.", "The remaining notes are on the crystal's structure and ground state.", "Another structure of this formula, a measured one (COD 1539033) in space group R-3, lies 23 meV per atom below the crystal.", "DFT often gives a metal weak moments that the real one lacks, so this one's may not be real."]}, "run_times": {"this_property": ["r²SCAN single point with electric field gradients, 2 runs (28 atoms, spin-polarised): 86 s (240 k-points) and 93 s (120 k-points) on 16 vCPUs.", "r²SCAN single point (28 atoms, 224 k-points, spin-polarised): 2.2 min on 16 vCPUs (AMD EPYC).", "Together these used 82 vCPU-minutes."]}}